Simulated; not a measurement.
{"formula": "MnFeP", "space_group": "Pnma", "property": "orbital make-up of the electronic states", "method": {"name": "r²SCAN, with Löwdin's projections of the states", "program": "our DFT code", "known_error": "In our tests on 61 crystals, our DFT code and VASP agreed within 0.05 eV on a centre and 1 point on a share nine times in ten, but another choice of orbitals often changes a share by 10 to 60% of itself, and typically moves a centre by 0.1 eV, or by 0.3 for an early metal's d and 0.7 for a metal's p."}, "notes": ["Our DFT code projects the states on free atoms' orbitals, made orthogonal by Löwdin's method, and our own script averages over energy, so counts and shares are approximate.", "A shell's centre is the mean energy of the middle 80% of its filled states, over all its element's atoms, and its marks are the means around their 10% and 90% points. Its count includes its share of the bonds, so a formally empty shell has one too.", "Energies are from the Fermi level, and states are counted down to −12 eV, or −17 for P 3p. A shell may have gaps between its marks, so its centre is a mean and needn't be a level. Weight in a distant band can pull a mark far out, and the centre too.", "Densities of states are of both spins, and are converged to about 5%, except beside narrow peaks and in dips. Those at the Fermi level are averaged over about 0.1 eV, so beside a steep edge they take in its tail.", "The rest of the states lies in shells that aren't named, such as most elements' outer s, or in no orbital, as between the atoms. Most metals' empty p shells aren't projected on, so their neighbours' counts and shares take in part of that weight.", "The remaining notes are on the crystal's structure and ground state.", "A real form can lie above another if it is made at high pressure or temperature. DFT can also misrank two forms, as r²SCAN puts rutile above anatase, and hcp Co above bcc.", "r²SCAN puts the magnetic metals Cr, Fe and Co too low in energy beside many of their compounds, so one that has been made can seem unstable, most of all where that element is among its competing phases.", "r²SCAN can give a metal moments that are too large, or that the real one lacks, and can choose the wrong order.", "r²SCAN's large moments on Mn made several metals' volumes over 5% too large in our tests."], "structure": {"cell": {"a": 5.876, "b": 3.57, "c": 6.624}, "sites": [["Mn", "4c", 0.0188, 0.25, 0.1768], ["Fe", "4c", 0.1553, 0.25, 0.5626], ["P", "4c", 0.2819, 0.25, 0.8754]], "relaxed_in": "r²SCAN", "starting_structure": "a calculated one from the Materials Project"}, "values": {"filled_shells": {"Mn 3d": {"electrons_per_atom": 5.7, "centre_eV": -2.73, "lower_mark_eV": -5.2, "upper_mark_eV": -0.9}, "Fe 3d": {"electrons_per_atom": 7.1, "centre_eV": -1.99, "lower_mark_eV": -5.0, "upper_mark_eV": -0.5}, "P 3p": {"electrons_per_atom": 3.8, "centre_eV": -5.45, "lower_mark_eV": -7.3, "upper_mark_eV": -2.8}}, "states_at_the_fermi_level_per_eV_per_atom": 0.19, "mean_states_per_eV_per_atom_in_ranges_from_the_fermi_level": {"−1.5 to 0 eV": 1.03, "−0.3 to 0 eV": 0.45, "0 to 0.3 eV": 0.26, "0 to 1.5 eV": 0.51}, "shares_at_the_fermi_level_percent": {"Fe 3d": 52, "Mn 3d": 29, "P 3p": 11, "the rest": 9}, "states_at_the_fermi_level_per_eV_per_atom_of_its_element": {"Mn 3d": 0.16, "Fe 3d": 0.3, "P 3p": 0.06}}, "ground_state": {"method": "r²SCAN", "program": "our DFT code", "energy_above_hull_meV_per_atom": 36, "magnetic_order": "ferromagnetic"}, "notes_on_the_results": {"notes": ["Within 1.5 eV of the Fermi level the density of states, per eV and atom and averaged over about 0.1 eV, is highest (1.41) at −1.20 eV. Within 1.5 eV of the Fermi level it is lowest (0.18) at +0.05 eV.", "The remaining notes are on the crystal's structure and ground state.", "The crystal lies 36 meV per atom above another structure of this formula, one built by analogy with a form of MnNiP, in space group P-62m."]}, "run_times": {"this_property": ["Our DFT code, r²SCAN single point with density of states (12 atoms, 360 k-points, 1,980-point k-mesh for the density of states, spin-polarised): 84 s on 16 vCPUs (Intel Xeon)."]}}